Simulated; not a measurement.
{"property": "core-level binding energies and their shifts (XPS)", "surface": "β-Si₃N₄(0001) with 6.0 NH₂ and 6.0 NH per nm²", "species": "What this step leaves on the surface.", "step": "Co-reactant's ligand exchange, on β-Si₃N₄(0001) with 6.0 NH₂ and 6.0 NH per nm²: first Ta(NtBu)(NEt₂)₃ binds at N–H and loses NEt₂ as HNEt₂; and in this step NH₃ replaces the grafted group's NEt₂ with NH₂, releasing HNEt₂", "equation": "N–Ta(NtBu)(NEt₂)₂* + NH₃ → N–Ta(NtBu)(NH₂)(NEt₂)* + HNEt₂", "notation": "A star marks what is bound to the surface. The atoms before a grafted atom count the surface's hydrogens that its ligands have taken, and it may be bonded to more. NtBu is tert-butylimido and NEt₂ is diethylamido.", "molecules": ["Ta(NtBu)(NEt₂)₃, (tert-butylimido)tris(diethylamido)tantalum (TBTDET)", "NH₃, ammonia", "HNEt₂, diethylamine"], "structure_from": "r²SCAN+rVV10 in our DFT code relaxed it, after a search with a learned potential. In that functional the step's energy is +0.14 eV, where a negative one is downhill. That doesn't show that the step occurs, and the product may have lower forms.", "series": ["Core levels after a step on several surfaces: first Ta(NtBu)(NEt₂)₃ binds at X–H and loses NEt₂ as HNEt₂; and in this step NH₃ replaces the grafted group's NEt₂ with NH₂, releasing HNEt₂, changing the surface", "Core levels after a step on β-Si₃N₄(0001) with 6.0 NH₂ and 6.0 NH per nm²: first Ta(NtBu)(NEt₂)₃ binds at N–H and loses NEt₂ as HNEt₂; and in this step HY replaces the grafted group's NEt₂ with Y, releasing HNEt₂, changing the molecule HY"], "slab": "The slab was cut from the bulk crystal, with five atomic planes. Its lowest layers are held at the bulk's places, and their cut bonds are capped with H. Its top was annealed with the learned potential PET-MAD-S 1.6, and r²SCAN+rVV10 then chose among several forms. Here its cell has 45 Si, 72 N, 65 H, Ta and 8 C in all, on 1.50 nm², which makes 0.67 of the added species per nm². The crystal's own narrow channels run straight through the slab, to its held back.", "definition": "A binding energy is the energy that takes one electron out of that atom's core shell, with the other electrons relaxed and the nuclei held, as in the main line of an X-ray photoelectron spectrum (XPS). It counts from the clean face's vacuum level, with the substrate's own lines held where they are on the clean face, as spectra are aligned in practice. A measured spectrum counts from the sample's Fermi level, and so lies several eV lower, so it's the distances between the lines here, the substrate's included, that compare with one. A shift is this line less the other, so that a positive one is a higher binding energy. Its initial-state part is the change in the depth of the shell's Kohn–Sham level without a hole, and its final-state part is the rest, which is negative where the hole is better screened. Satellites, multiplets and vibrations are left out.", "method": "Plane-wave PAW DFT in VASP 6.6.1, in r²SCAN, HSE06 and PBEsol, all on that one structure, with a cutoff of 450 eV, real-space projectors, Gaussian smearing of 0.05 eV, the Γ point, and the Coulomb kernel cut off across the vacuum. The PAW files are Si_GW, N_GW, H, Ta_pv and C. Each energy is the difference of two self-consistent total energies, with and without the hole (ΔSCF). The hole is spherical and has no spin, and the rest of the core is frozen. The runs have no spin. The electron leaves the slab. Our own classical correction turns the thin slab, with a hole in every cell, into a thick solid with one hole. It treats the hole as a charge in a layered dielectric (after Komsa and Pasquarello, Phys. Rev. Lett. 110, 095505, 2013), whose permittivity is the slab's own answer to a field in r²SCAN. With a hole the bands' fillings are held, with few or no empty bands, so VASP's warnings of too few bands and of their order are expected. The energy is minimised until a step gains under 3 meV, or for at most 16 steps (twice, if those still gain over 30), in PBEsol from the ground state's orbitals, and then in each other functional from the last one's. That aims at the state which grows out of the ground state, though where the hole pulls an empty level down, electrons can drift into it. Charges are Bader's, from critic2, and count the hole's own. They're only a rough guide to a shift, since a hole makes its atom's basin swell, and the border between two atoms of one element moves easily. So a species' gain of Bader electrons overstates what the hole draws from the slab, most of all where its atom is bonded to the surface. A bond here is a distance within about 0.4 Å of the sum of two covalent radii.", "scale": "The calculation gives only differences, so each functional is made to match one measured line of each element, which no shift depends on: Ta 4f7/2 at 21.6 eV from the Fermi level in tantalum (as given by the X-Ray Data Booklet), with HSE06 made to match r²SCAN on TaCl5 gas instead; N 1s at 405.52 eV in NH3 gas (as given by Jana and Herbert, 2023); C 1s at 290.84 eV in CH4 gas (as given by Wang and Chong, 2025); Si 2p3/2 at 107.1 eV in SiH4 gas (our estimate from the 107.3 eV that Ozaki et al., 2016 give for Si 2p, which we take for the doublet's centre). ", "known_errors": "Our lab check was on OH, water and small molecules on oxides, half of them on TiO₂. r²SCAN missed 14 measured shifts between two lines of one element in one sample by 0.30 eV on average, or 11% of their mean size (HSE06 by 0.31 eV and PBEsol by 0.29 eV), and by 1.1 at most, and had the right sign in 14 of the 14 of 0.2 eV or more. It missed 4 distances between lines of unlike elements by 0.34 eV on average, or 0.16% (HSE06 by 0.26 eV and PBEsol by 0.53 eV), and by 0.5 at most. That met our own marks. It had no case like this one, with such a species on this sort of substrate, so these values' errors may be larger. A transition metal's own line in a compound is less sure: r²SCAN missed 6 measured shifts of Ti, Cr, Fe and Co between gases by 0.45 eV on average, or 18% (HSE06 by 0.30 eV). The scale of Ta is set in a metallic crystal, and carries over to other materials less well. On such scales r²SCAN's binding energies of gases were off from measurements by -0.1 to +0.1 eV for Sn, -1.2 to -0.3 eV for Ti, -1.1 to -0.3 eV for Cr, +0.3 to +0.4 eV for Fe and +0.2 to +0.9 eV for Co (at most 0.3%), and no other element was tested. A distance between such a line and another element's has that error too, and shifts between like compounds should be surer. On the molecules by which we chose the PAW files, r²SCAN's shifts differed on average from those of all-electron PySCF, whose whole core relaxes, by 0.19 eV for Ta (6%; 3 molecules; 0.07 eV in the final-state part alone), 0.04 eV for N (1%; 8 molecules; 0.02 eV in the final-state part alone), 0.05 eV for C (1%; 10 molecules; 0.03 eV in the final-state part alone) and 0.18 eV for Si (7%; 6 molecules; 0.11 eV in the final-state part alone). In tests on a few insulators and semiconductors, a line moved by 0.03 eV on average and 0.16 at most with the holes twice as far apart, at the same coverage (21 holes, in PBEsol); by 0.03 eV on average and 0.10 at most with a thicker slab (9 holes, in PBEsol); by 0.01 eV on average and 0.08 at most with a finer k-mesh (15 holes, in PBEsol); by 0.03 eV on average and 0.13 at most with a cutoff of 600 eV and exact projectors (9 holes, in r²SCAN). Between our thin slabs of one compound, the distance of the substrate's own lines from each other varies by up to about 0.4 eV (0.7 in SrTiO₃). No shift of a surface species from a free molecule was checked against measurements, and such a one also has the error of the face's vacuum level. The lines are for this coverage, and include the field of the species in the other cells. In three PBEsol tests outside metals, a quarter of the coverage moved a line by 0.14 to 0.37 eV, or 14 to 27% of the species' change to the vacuum level. A line also depends on its structure: bonds 0.02 Å shorter moved one molecule's Hf 4f by 0.22 eV.", "substrate": {"about": "Its own lines are of a hole on one atom near the clean slab's middle, which is only 4 Å under its outermost atoms, moved by their initial-state shifts to the mean of that element's atoms there.", "binding_energy_eV": {"Si 2p3/2": {"r²SCAN": 104.67, "HSE06": 104.68, "PBEsol": 104.55}, "N 1s": {"r²SCAN": 400.42, "HSE06": 400.44, "PBEsol": 400.55}}, "standard_deviation_of_those_atoms'_levels_in_r²SCAN_eV": {"Si": 0.05, "N": 0.1}, "electronic_permittivity_in_the_slab's_middle_in_r²SCAN": 4.0, "change_of_the_vacuum_level_from_the_clean_face's_in_r²SCAN_eV": 0.05}, "lines": [{"line": "Ta 4f7/2", "atom": "Ta1", "which_is": "Ta in C8H21N3Ta, bonded to 3 N, and to N of the surface", "atoms_like_it_with_itself": 1, "bond_lengths_ang": {"N": [1.79, 1.98, 1.99], "surface N": [2.0]}, "height_over_the_clean_face's_outermost_heavy_atom_ang": 2.0, "binding_energy_eV": {"r²SCAN": 28.43, "HSE06": 28.31, "PBEsol": 28.01}, "shifts": [{"from": "free Ta(NtBu)(NEt2)3's Ta bonded to 4 N", "eV": {"r²SCAN": -0.41, "HSE06": -0.41, "PBEsol": -0.45}, "initial-state_part_in_r²SCAN_eV": 0.2, "final-state_part_in_r²SCAN_eV": -0.61}], "in_r²SCAN": {"bader_charge_without_and_with_the_hole_e": [2.46, 2.23], "species'_gain_of_bader_electrons_with_the_hole": 0.32, "correction_for_the_hole's_images_already_included_eV": 2.45}}, {"line": "N 1s", "atom": "N2", "which_is": "N in C8H21N3Ta, bonded to 2 C and Ta", "atoms_like_it_with_itself": 1, "bond_lengths_ang": {"C": [1.45, 1.46], "Ta": [1.98]}, "height_over_the_clean_face's_outermost_heavy_atom_ang": 2.5, "binding_energy_eV": {"r²SCAN": 402.16, "HSE06": 402.21, "PBEsol": 402.31}, "shifts": [{"from": "the substrate's own line", "eV": {"r²SCAN": 1.74, "HSE06": 1.77, "PBEsol": 1.76}, "initial-state_part_in_r²SCAN_eV": 1.58, "final-state_part_in_r²SCAN_eV": 0.16}, {"from": "free Ta(NtBu)(NEt2)3's N bonded to 2 C and Ta", "eV": {"r²SCAN": -0.65, "HSE06": -0.64, "PBEsol": -0.68}, "initial-state_part_in_r²SCAN_eV": 0.04, "final-state_part_in_r²SCAN_eV": -0.69}], "in_r²SCAN": {"bader_charge_without_and_with_the_hole_e": [-1.29, -1.19], "species'_gain_of_bader_electrons_with_the_hole": 0.16, "correction_for_the_hole's_images_already_included_eV": 2.47}}, {"line": "C 1s", "atom": "C3", "which_is": "C in C8H21N3Ta, bonded to 2 H, N and C", "atoms_like_it_with_itself": 2, "bond_lengths_ang": {"H": [1.1, 1.1], "N": [1.45], "C": [1.52]}, "height_over_the_clean_face's_outermost_heavy_atom_ang": 3.2, "binding_energy_eV": {"r²SCAN": 290.1, "HSE06": 290.13, "PBEsol": 290.09}, "shifts": [{"from": "free Ta(NtBu)(NEt2)3's C bonded to 2 H, N and C (the mean of 6 such atoms, at 290.82 eV in r²SCAN, which lie from 290.63 to 291.03)", "eV": {"r²SCAN": -0.72, "HSE06": -0.73, "PBEsol": -0.75}, "initial-state_part_in_r²SCAN_eV": -0.06, "final-state_part_in_r²SCAN_eV": -0.66}], "in_r²SCAN": {"bader_charge_without_and_with_the_hole_e": [0.42, -0.73], "species'_gain_of_bader_electrons_with_the_hole": 0.11, "range_of_the_like_atoms'_initial-state_shifts_from_this_one_eV": [0.0, 0.16], "correction_for_the_hole's_images_already_included_eV": 2.54}}, {"line": "N 1s", "atom": "N4", "which_is": "N in C8H21N3Ta, bonded to C and Ta", "atoms_like_it_with_itself": 1, "bond_lengths_ang": {"C": [1.44], "Ta": [1.79]}, "height_over_the_clean_face's_outermost_heavy_atom_ang": 2.6, "binding_energy_eV": {"r²SCAN": 400.87, "HSE06": 400.92, "PBEsol": 401.08}, "shifts": [{"from": "the substrate's own line", "eV": {"r²SCAN": 0.45, "HSE06": 0.49, "PBEsol": 0.53}, "initial-state_part_in_r²SCAN_eV": 0.74, "final-state_part_in_r²SCAN_eV": -0.29}, {"from": "free Ta(NtBu)(NEt2)3's N bonded to C and Ta", "eV": {"r²SCAN": -0.69, "HSE06": -0.69, "PBEsol": -0.71}, "initial-state_part_in_r²SCAN_eV": 0.01, "final-state_part_in_r²SCAN_eV": -0.7}], "in_r²SCAN": {"bader_charge_without_and_with_the_hole_e": [-1.31, -1.15], "species'_gain_of_bader_electrons_with_the_hole": 0.19, "correction_for_the_hole's_images_already_included_eV": 2.46}}, {"line": "N 1s", "atom": "N5", "which_is": "N in C8H21N3Ta, bonded to 2 H and Ta", "atoms_like_it_with_itself": 1, "bond_lengths_ang": {"H": [1.01, 1.01], "Ta": [1.99]}, "height_over_the_clean_face's_outermost_heavy_atom_ang": 3.0, "binding_energy_eV": {"r²SCAN": 402.52, "HSE06": 402.56, "PBEsol": 402.54}, "shifts": [{"from": "the substrate's own line", "eV": {"r²SCAN": 2.1, "HSE06": 2.12, "PBEsol": 1.99}, "initial-state_part_in_r²SCAN_eV": 1.35, "final-state_part_in_r²SCAN_eV": 0.75}, {"from": "free NH3's N bonded to 3 H", "eV": {"r²SCAN": -3.0, "HSE06": -2.96, "PBEsol": -2.98}, "initial-state_part_in_r²SCAN_eV": -0.36, "final-state_part_in_r²SCAN_eV": -2.64}], "in_r²SCAN": {"bader_charge_without_and_with_the_hole_e": [-1.38, -1.26], "species'_gain_of_bader_electrons_with_the_hole": 0.15, "correction_for_the_hole's_images_already_included_eV": 2.52}}, {"line": "C 1s", "atom": "C6", "which_is": "C in C8H21N3Ta, bonded to N and 3 C", "atoms_like_it_with_itself": 1, "bond_lengths_ang": {"N": [1.44], "C": [1.53, 1.54, 1.54]}, "height_over_the_clean_face's_outermost_heavy_atom_ang": 3.4, "binding_energy_eV": {"r²SCAN": 290.16, "HSE06": 290.23, "PBEsol": 290.26}, "shifts": [{"from": "free Ta(NtBu)(NEt2)3's C bonded to N and 3 C", "eV": {"r²SCAN": -0.65, "HSE06": -0.65, "PBEsol": -0.67}, "initial-state_part_in_r²SCAN_eV": 0.01, "final-state_part_in_r²SCAN_eV": -0.66}], "in_r²SCAN": {"bader_charge_without_and_with_the_hole_e": [0.49, -0.65], "species'_gain_of_bader_electrons_with_the_hole": 0.12, "correction_for_the_hole's_images_already_included_eV": 2.58}}, {"line": "C 1s", "atom": "C7", "which_is": "C in C8H21N3Ta, bonded to 3 H and C", "atoms_like_it_with_itself": 5, "bond_lengths_ang": {"H": [1.09, 1.09, 1.09], "C": [1.54]}, "height_over_the_clean_face's_outermost_heavy_atom_ang": 3.5, "binding_energy_eV": {"r²SCAN": 289.01, "HSE06": 289.04, "PBEsol": 289.04}, "shifts": [{"from": "free Ta(NtBu)(NEt2)3's C bonded to 3 H and C (the mean of 3 such atoms, at 289.68 eV in r²SCAN)", "eV": {"r²SCAN": -0.67, "HSE06": -0.67, "PBEsol": -0.7}, "initial-state_part_in_r²SCAN_eV": -0.03, "final-state_part_in_r²SCAN_eV": -0.64}], "in_r²SCAN": {"bader_charge_without_and_with_the_hole_e": [-0.01, -1.06], "species'_gain_of_bader_electrons_with_the_hole": 0.1, "range_of_the_like_atoms'_initial-state_shifts_from_this_one_eV": [-0.06, 0.31], "correction_for_the_hole's_images_already_included_eV": 2.59}}, {"line": "N 1s", "atom": "N8", "which_is": "surface N bonded to H and Si, and to Ta of the species", "atoms_like_it_with_itself": 1, "bond_lengths_ang": {"H": [1.03], "Si": [1.72], "species Ta": [2.0]}, "hydrogen_bonds": ["accepted from N, 2.36 Å from the H", "donated to N, 2.00 Å from the H"], "height_over_the_clean_face's_outermost_heavy_atom_ang": 0.0, "binding_energy_eV": {"r²SCAN": 400.78, "HSE06": 400.82, "PBEsol": 400.89}, "shifts": [{"from": "the substrate's own line", "eV": {"r²SCAN": 0.36, "HSE06": 0.39, "PBEsol": 0.34}, "initial-state_part_in_r²SCAN_eV": 0.4, "final-state_part_in_r²SCAN_eV": -0.04}], "in_r²SCAN": {"bader_charge_without_and_with_the_hole_e": [-1.78, -1.47], "correction_for_the_hole's_images_already_included_eV": 2.28}}], "agreement_of_the_functionals": {"shifts_whose_sign_they_agree_on": 11, "shifts_whose_sign_they_disagree_on": 0, "their_mean_span": "0.04 eV, or 4% of the shifts' mean size"}, "clean_face's_top_atoms'_binding_energies_in_r²SCAN_eV": ["N bonded to 2 H and Si, 0.0 Å deep: 402.16", "N bonded to H and 2 Si, 1.5 Å deep: 400.95", "N bonded to 3 Si, 1.2 Å deep: 400.59", "N bonded to 3 Si, 2.9 Å deep: 400.64"], "structure": {"about": "In Å, with z along the outward normal. The atoms with lines are numbered, and the rest of the species and the slab's nearest atoms follow.", "cell_ang": [[13.158, 0.0, 0.0], [-6.579, 11.395, 0.0], [0.0, 0.0, 24.0]], "atoms": ["Ta1 0.00 0.00 0.00", "N2 1.85 -0.51 0.49", "C3 2.98 0.04 1.22", "N4 -0.33 1.66 0.57", "N5 -1.26 -1.17 1.00", "C6 -0.66 2.78 1.42", "C7 -2.18 2.92 1.53", "N8 -0.25 -0.32 -1.96", "C -0.05 4.09 0.88", "C -0.09 2.52 2.83", "H -2.64 3.10 0.56", "H -2.45 3.74 2.20", "H -2.61 2.00 1.94", "H -0.32 4.93 1.52", "H -0.41 4.29 -0.13", "H 1.04 4.02 0.84", "H 0.99 2.41 2.79", "H -0.51 1.59 3.23", "H -0.34 3.34 3.50", "C 3.23 1.51 0.92", "C 1.99 -1.92 0.16", "C 2.08 -2.84 1.38", "H 4.03 1.90 1.55", "H 2.32 2.09 1.10", "H 3.51 1.65 -0.12", "H 2.84 -0.09 2.31", "H 3.88 -0.53 0.96", "H 1.14 -2.24 -0.46", "H 2.86 -2.06 -0.50", "H 2.15 -3.88 1.07", "H 2.97 -2.61 1.97", "H 1.21 -2.71 2.02", "H -1.97 -0.86 1.65", "H -1.30 -2.18 0.92", "H -0.34 -1.33 -2.15", "Si -0.73 0.51 -3.40", "H -1.64 2.88 -1.22", "H 3.79 0.30 -1.87", "H 1.54 2.91 -1.17", "H 1.93 0.11 -2.78", "H 4.99 -0.61 -1.15", "H 1.69 -4.79 -1.15", "H 3.01 3.40 -1.81", "H -2.73 4.06 -1.75", "H 0.74 -2.93 -2.85", "H 3.84 -2.42 -2.81", "H 3.08 -4.22 -1.89", "N -2.10 3.31 -2.01", "H -0.47 6.31 -1.85", "N 4.47 -0.44 -2.00", "N -0.07 2.09 -3.28", "N 2.09 -4.41 -2.00", "N -2.42 0.70 -3.49", "N 2.04 3.21 -2.00", "N -0.31 -0.35 -4.86", "N -0.06 -2.80 -3.47", "H 0.65 4.76 -2.80", "H -1.61 -4.47 -1.14"]}, "run_times": ["the ground state of a slab in VASP, in PBEsol and then r²SCAN and then HSE06, with its answer to a field (191 atoms): 1,421 s on 16 vCPUs (Intel Xeon).", "a core hole of a slab in VASP, in PBEsol and then r²SCAN and then HSE06, 8 runs (191 atoms): 813 to 1,569 s each on 16 vCPUs (AMD EPYC, Intel Xeon)."]}